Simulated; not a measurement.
{"formula": "ScInS3", "space_group": "Cmc2_1", "property": "point defect", "of": {"defect": "S vacancy", "site": ["S", "4a", 0, 0.2738, 0.2669]}, "method": {"name": "r²SCAN+rVV10 supercell at one k-point, searched from several starting structures in PBEsol, corrected for its size, and set against HSE06's band edges", "program": "VASP 6.6.1, with our DFT code for the band edges and the permittivity, and pydefect 0.10.1 for the correction", "known_error": "Seven anion vacancies' levels were 0.6 eV from measured ones on average; formation energies were 0.5 eV off for Schottky and Frenkel pairs, nearly all in halides, and a like calculation of neutral oxygen vacancies was 0.8 eV off."}, "notes": ["The remaining notes are on the crystal's structure and ground state.", "The gap in r²SCAN+rVV10 is typically 20 to 30% too narrow, by our tests."], "caution": "Some of these results are doubtful; see the notes after them.", "values": {"host_band_gap_eV": 2.67, "stable_charges": [2, 0], "further_charges_may_be_stable": true, "transition_levels": [{"charges": "+2/0", "above_valence_band_eV": 1.28, "below_conduction_band_eV": 1.39}], "formation_energy_with_fermi_level_at_valence_band_top_eV": {"+2": -0.59, "+1": 1.13, "0": 1.98}, "formation_energy_with_fermi_level_in_mid_gap_eV": 1.98, "growth_for_these_energies": {"favours_the_defect": "most", "chemical_potentials_from_elements_at_0_K_eV": {"S": -1.04}, "in_equilibrium_with": ["the phases into which the crystal would decompose, in its place", "solid In₂S₃ from the Materials Project", "solid InS from the Materials Project"]}, "opposite_growth": {"chemical_potentials_from_elements_at_0_K_eV": {"S": 0.0}, "in_equilibrium_with": ["the phases into which the crystal would decompose, in its place", "elemental S"], "adds_to_formation_energy_eV": 1.04}, "capture_of_a_carrier": {"charge_before": 1, "captures": "hole", "zero_phonon_line_eV": 1.72, "relaxation_energy_eV": 1.78, "mean_phonon_energy_meV": null, "huang_rhys_factor": null, "classical_barrier_to_nonradiative_capture_eV": null, "emission_peak_if_radiative_eV": null, "emission_width_at_300_K_eV": null}}, "structure": {"cell": {"a": 3.87, "b": 19.009, "c": 6.332}, "sites": [["Sc", "4a", 0, 0.1698, 0], ["In", "4a", 0, 0.3897, 0.0615], ["S", "4a", 0, 0.0602, 0.7466], ["S", "4a", 0, 0.2738, 0.2669], ["S", "4a", 0, 0.3924, 0.682]], "relaxed_in": "r²SCAN+rVV10", "starting_structure": "a calculated one from the Alexandria database"}, "ground_state": {"method": "r²SCAN+rVV10", "program": "our DFT code", "energy_above_hull_meV_per_atom": 52, "magnetic_order": "none"}, "notes_on_the_results": {"notes": ["Charges from +2 to 0 were calculated, in a supercell of 50 atoms whose images lie 10.0 Å apart. There, at one mean-value k-point, away from Γ, VASP relaxed ten defect structures with PBEsol, and then, with r²SCAN+rVV10, the best at each charge that the defect held. A relaxation stops, often at its first step in the second functional, once it is predicted to gain under 4 meV more in the first or 8 meV in the second, and that gain is counted. One that runs out of steps may have up to 50 meV left. The size correction (after Kumagai and Oba) uses a static permittivity of 7.9 to 15.0 by axis. Of three sites it is on the one that is lowest at a charge of +2, by 0.03 and 0.62 eV in PBEsol. Its other charges were started only there, and on another site its levels may differ.", "Aligned by the mean electrostatic potential, HSE06's valence-band top lies 0.35 eV below r²SCAN+rVV10's, and its conduction-band bottom 0.33 eV above r²SCAN+rVV10's, whose gap is 2.00 eV with the supercell's settings. Unless it is said below, a deep level stays put while those edges move, so its depth changes by that edge's shift.", "The level (+2/0) takes more than one electron at once (negative U), and there the charge +1 lies 0.43 eV higher.", "At a charge of +2, one In atom nearby moves 1.6 Å away from the site, and then has 5 S at 2.49 to 2.98 Å. At a charge of 0, one In atom nearby moves 1.1 Å towards the site, and then has 3 S at 2.59 to 2.67 Å.", "These energies put the crystal 52 meV per atom above its competing phases of other formulas, so it is taken as level with them, which narrows the chemical potentials' range or fixes them.", "At a charge of +1 the defect can capture a hole from the valence-band top, which frees 1.72 eV. The atoms then rearrange, by 24.9 amu^½ Å in mass-weighted distance, and give 1.78 eV to phonons, which is more than that, so it gives off no light. Of that relaxation, 0.25 eV is the correction for the cell's size, mostly for the ions' polarisation beyond it. The motion and its forces are only those within the cell. An atom moves by 1.5 Å or more, so that distance is too long if a like site lies nearer. By the forces that set off that motion, the phonons' mean energy is 14 meV, and so the Huang–Rhys factor is 131. The two states' parabolas cross 0.00 eV up, which is the classical barrier to capture without light. Any error in HSE06's gap passes into these energies. This capture is at the level (+2/+1), 1.72 eV above the valence-band top and 0.96 eV below the conduction-band bottom. That isn't among the levels above, since the state at a charge of +1 misses being stable by 0.43 eV where it comes nearest. In that state, with one unpaired electron and 38% of the atoms' spin on one In, its nearest In (at first 2.56 Å away) moves about 0.55 Å inwards, and its 3 nearest Sc (at first 2.60 to 2.66 Å away) move about 0.25 Å outwards. One pair of parabolas doesn't describe so long a move, so the phonons' energy, the Huang–Rhys factor and the barrier can't be trusted. In our tests in GaN, this method's emission peaks were 0.15 to 0.9 eV too low.", "No run was made at a negative charge, since the search stops where PBEsol shows no level of the defect's own for more electrons, so such a state isn't ruled out.", "A separate search, for the crystal's doping limits, found this defect lower, with a formation energy at the valence-band top of 3.21 eV at a charge of −1 and 5.51 eV at −2, though perhaps on another site. So a stable charge or a level may be missing or wrong here.", "With the Fermi level less than 0.29 eV above the valence-band top its energy is below zero, so it would form until it had pushed the Fermi level back. No growth is in equilibrium with so unstable a crystal. Its own atoms' chemical potentials are on average 0.05 eV higher than those that are used, and one element's may be many times that, which would shift the formation energies, but not the levels.", "Only the nearest neighbours are listed, so longer bonds may be left out. HSE06 often makes so wide a gap too narrow, by a few tenths of an eV or, in the widest, by over 2 eV, so levels may lie further from one edge or both than is given, and one just inside the true gap may be missed. The edges' error also passes into the formation energies of charged states, and of those with a shallow or localised carrier."]}, "run_times": {"this_property": ["Our DFT code, r²SCAN single point, 2 runs (10 atoms): 6 s (36 k-points) and 12 s (200 k-points) on 4 vCPUs (AMD EPYC).", "Our DFT code, r²SCAN single point with band energies, 2 runs (10 atoms, 36 k-points): 6 s (bands at 14 k-points) and 23 s (bands at 62 k-points) on 4 vCPUs (AMD EPYC).", "Our DFT code, HSE06 single point with band energies (10 atoms, 36 k-points, bands at 1 k-point): 43 s on 16 vCPUs (AMD EPYC).", "Our DFT code, r²SCAN single point with band energies (10 atoms, 135 k-points, bands at 4 k-points): 14 s on 4 vCPUs (AMD EPYC).", "Our DFT code, r²SCAN DFPT Γ-point phonons, permittivity and Born charges with their ground state (10 atoms, 60 k-points, further k-points of its own for the field's response): 54 s on 16 vCPUs (AMD EPYC).", "pydefect, finite-size charge corrections, 11 runs: 2 to 3 s each on 4 vCPUs (AMD EPYC), summing to 28 s.", "Its runs, timed or not, include those on the perfect crystal, and any on an element, but not those behind its hull of competing phases."]}}